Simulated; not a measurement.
{"formula": "WFe2Pt", "space_group": "P4/mmm", "property": "electric field gradients and quadrupole couplings", "method": {"name": "r²SCAN", "program": "dft", "known_error": "These runs use the DFT code's usual PAW data, as the ground state did."}, "notes": ["The gradients are for atoms at rest. Vzz is the tensor's principal value of largest size.", "Spin–orbit coupling is left out, which can move the gradients at and beside W and Pt. In our tests it moved some heavy elements' by next to nothing, and Bi's in Bi₂Se₃ by over half.", "We haven't compared a gradient at W and Pt with measurement, so the known error doesn't cover it.", "The gradients are those of the magnetic state, whose order, uneven filling of the orbitals or slight distortion can give a site a gradient or an asymmetry that the structure's symmetry forbids. Where it makes a site's atoms differ, the largest is given.", "The remaining notes are on the crystal's structure and ground state.", "r²SCAN puts the magnetic metals Cr, Fe and Co too low in energy beside many of their compounds, so one that has been made can seem unstable, most of all where that element is among its competing phases.", "r²SCAN can give a metal moments that are too large, or that the real one lacks, and can choose the wrong order."], "caution": "Some of these results are doubtful; see the notes after them.", "values": {"sites": {"W": {"Vzz_1e21_V_per_m2": -0.95, "asymmetry": 0.0}, "Fe": {"Vzz_1e21_V_per_m2": -2.41, "asymmetry": 0.5}, "Pt": {"Vzz_1e21_V_per_m2": 11.6, "asymmetry": 0.0, "Vzz_axis": "along c"}}}, "structure": {"cell": {"a": 3.927, "c": 3.487}, "sites": [["W", "1a", 0, 0, 0], ["Fe", "2e", 0, 0.5, 0.5], ["Pt", "1c", 0.5, 0.5, 0]], "relaxed_in": "r²SCAN", "starting_structure": "a calculated one from the Alexandria database"}, "ground_state": {"method": "r²SCAN", "program": "dft", "energy_above_hull_meV_per_atom": 195, "magnetic_order": "antiferromagnetic"}, "notes_on_the_results": {"notes": ["By Löwdin's projections in the DFT code, Pt's d orbitals hold 8.86 electrons, and dxy + dx²−y² − (dxz + dyz)/2 − dz² is −0.10, with z along the axis of Vzz. These counts move charge from anions to cations, so they compare only between sites with like neighbours, and to about 0.03 electron. A positive imbalance makes Vzz more positive, but uneven p orbitals, which aren't counted, often outweigh it.", "The gradient at Pt is what is left of large parts that cancel.", "At W and Fe, a coarser mesh of k-points may change the gradient by up to a quarter, or by 0.04 × 10²¹ V/m² where it is small."]}, "run_times": {"this_property": ["r²SCAN single point with electric field gradients (8 atoms, 3,600 k-points, spin-polarised): 77 s on 16 vCPUs (Intel Xeon).", "r²SCAN single point with electric field gradients on a coarser k-mesh as a check (8 atoms, 1,728 k-points, spin-polarised): 3.9 min on 4 vCPUs (Intel Xeon).", "r²SCAN single point (8 atoms, 810 k-points, spin-polarised): 24 s on 4 vCPUs (AMD EPYC).", "Together these used 38 vCPU-minutes."]}}